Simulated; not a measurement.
{"material": "amorphous Hf₀.₆Y₀.₄O₁.₈ on SiGe₃", "family": "amorphous insulators on silicon, germanium and other cubic channels", "design": {"channel": "SiGe3", "host": "Hf", "guest": "Y", "share": 0.4, "nitrogen": 0}, "what": "one periodic stack of amorphous Hf₀.₆Y₀.₄O₁.₈ and SiGe₃(001), with two interfaces", "formula": "Hf24Y16Ge64O88Si24", "method": "A stack is periodic, with two abrupt interfaces on SiGe₃(001), and has no native oxide, interlayer, hydrogen or fixed charge. The insulator has just enough extra anions to take the electrons of the faces' cut bonds. The channel is an unstrained, ordered cell of eight atoms, and not a random alloy. The insulator was melted and quenched between the faces by the learned potential PET-MAD, with every mass set to 25 u, under restraints that keep the channel whole, its back bonds free of anions, the anions apart and the film unpolarised. Then r²SCAN relaxed it for up to about eight steps at one k-point, with the channel's inner planes held, and lined up the two sides by the potentials at their atoms. The insulator's edges are medians over 6 cells of the glass alone, which PET-MAD quenched and r²SCAN relaxed. They are from PBE0 with 1/ε∞ of exact exchange, in one snapshot of PET-MAD's zero-point and 300 K vibrations. The channel's edges are HSE06's at r²SCAN's lattice, with the valence edge raised as spin–orbit coupling raises r²SCAN's. The code is our DFT code, but for the channel's lattice and spin–orbit shift and the glass's ε∞, which are VASP's.", "check_against_measurements": {"summary": "This method failed its check, against internal photoemission from one group on 12 channels and photoemission from seven groups on silicon. Between channels, a change in the insulator's conduction edge over the channel's valence edge was 0.68 eV off (root mean square), where 0.5 was allowed and predicting no change gives 0.70. A change of insulator was 0.69 eV off for electrons, against 0.64, and 0.87 for holes, against 0.92. Without silica, both were about twice as far off as predicting no change. Against internal photoemission, the conduction edges of insulators other than silica lay 0.5 eV too low on silicon, on average, and 0.5 eV too high on germanium. Barriers for holes were 0.7 eV too high on average, and Al₂O₃'s and HfO₂'s on silicon 0.9 to 2.3 eV too high. Nine of the alloy channels weren't compared, SiGe among them. The channel's gap, which the barrier for electrons subtracts, is unchecked, as are the density, the permittivity and the bonds.", "properties": {}}, "caveats": ["The potential feels no long-range field, and it sets where the ions near the interface end up, and so the interface's dipole. Melting eight pairs again in r²SCAN moved their mean barriers by up to 0.7 eV, and the standard errors leave that out.", "A stack has a gap if r²SCAN gives it over 0.3 eV at its one k-point. The others are averaged in, and the mean is unsound if they are the majority.", "By our own rule, a cell is partly crystallised if its cations' strongest Bragg peak is over half a perfect crystal's. Glassy ones have 0.15 to 0.4 of it, and some lie between.", "The hybrid's gaps of these glasses can miss those of real films by about 2 eV either way. Silica's is 9.9 eV against a measured 8.9 (Afanas'ev and Stesmans, 2000)."], "this_stack": {"electron_barrier_ev": 2.898, "hole_barrier_ev": 2.512, "r2scan_gap_at_one_k_point_ev": 0.246}, "mean_of_all_stacks": {"electron_barrier_ev": 2.504, "hole_barrier_ev": 2.902, "percent_with_a_gap": 90.0}, "partly_crystallised": false, "strongest_bragg_peak_of_the_cations": 0.311, "mean_atom_of_the_channel_faces": {"bonds_to_insulator_anions": 2.0, "bonds_to_insulator_cations": 0.0, "bonds_along_the_face": 0.125, "share_with_under_four_bonds": 0.062}, "largest_force_left_ev_angstrom": 0.625, "quench_ps": 13.8, "structure_from_learned_potential": {"lattice_angstrom": [[11.229, 0.0, 0.0], [0.0, 11.229, 0.0], [0.0, 0.0, 30.128]], "sites_fractional": [["Ge", 0.95, 0.9611, 0.4586], ["Ge", 0.2626, 0.2651, 0.4678], ["Ge", 0.9889, 0.4791, 0.4646], ["Ge", 0.2759, 0.7751, 0.4615], ["Ge", 0.4911, 0.9772, 0.46], ["Ge", 0.7634, 0.2609, 0.4651], ["Ge", 0.4835, 0.4741, 0.4691], ["Ge", 0.7875, 0.8055, 0.4606], ["Ge", 0.37, 0.1214, 0.4196], ["Ge", 0.3795, 0.62, 0.4198], ["Ge", 0.8655, 0.1209, 0.4152], ["Ge", 0.8715, 0.6279, 0.4232], ["Si", 0.1302, 0.3756, 0.4176], ["Si", 0.124, 0.8812, 0.4193], ["Si", 0.6231, 0.373, 0.4193], ["Si", 0.6289, 0.8742, 0.413], ["Si", 0.2451, 0.0016, 0.3731], ["Si", 0.2509, 0.5006, 0.3734], ["Si", 0.7455, 0.9999, 0.3695], ["Si", 0.7466, 0.5011, 0.3752], ["Ge", 0.0017, 0.2495, 0.3735], ["Ge", 0.0023, 0.7483, 0.3744], ["Ge", 0.4993, 0.2486, 0.3739], ["Ge", 0.5016, 0.7456, 0.3722], ["Ge", 0.1264, 0.1236, 0.3261], ["Ge", 0.3736, 0.3764, 0.3261], ["Ge", 0.1264, 0.6236, 0.3261], ["Ge", 0.3736, 0.8764, 0.3261], ["Ge", 0.6264, 0.1236, 0.3261], ["Ge", 0.8736, 0.3764, 0.3261], ["Ge", 0.6264, 0.6236, 0.3261], ["Ge", 0.8736, 0.8764, 0.3261], ["Ge", 0.0014, 0.9986, 0.2785], ["Ge", 0.2486, 0.2514, 0.2785], ["Ge", 0.0014, 0.4986, 0.2785], ["Ge", 0.2486, 0.7514, 0.2785], ["Ge", 0.5014, 0.9986, 0.2785], ["Ge", 0.7486, 0.2514, 0.2785], ["Ge", 0.5014, 0.4986, 0.2785], ["Ge", 0.7486, 0.7514, 0.2785], ["Ge", 0.3736, 0.1236, 0.2319], ["Ge", 0.3736, 0.6236, 0.2319], ["Ge", 0.8736, 0.1236, 0.2319], ["Ge", 0.8736, 0.6236, 0.2319], ["Si", 0.1264, 0.3764, 0.2319], ["Si", 0.1264, 0.8764, 0.2319], ["Si", 0.6264, 0.3764, 0.2319], ["Si", 0.6264, 0.8764, 0.2319], ["Si", 0.2486, 0.9986, 0.1864], ["Si", 0.2486, 0.4986, 0.1864], ["Si", 0.7486, 0.9986, 0.1864], ["Si", 0.7486, 0.4986, 0.1864], ["Ge", 0.0014, 0.2514, 0.1864], ["Ge", 0.0014, 0.7514, 0.1864], ["Ge", 0.5014, 0.2514, 0.1864], ["Ge", 0.5014, 0.7514, 0.1864], ["Ge", 0.1264, 0.1236, 0.1398], ["Ge", 0.3736, 0.3764, 0.1398], ["Ge", 0.1264, 0.6236, 0.1398], ["Ge", 0.3736, 0.8764, 0.1398], ["Ge", 0.6264, 0.1236, 0.1398], ["Ge", 0.8736, 0.3764, 0.1398], ["Ge", 0.6264, 0.6236, 0.1398], ["Ge", 0.8736, 0.8764, 0.1398], ["Ge", 0.0078, 0.988, 0.09], ["Ge", 0.2538, 0.2527, 0.0894], ["Ge", 0.0067, 0.4935, 0.0912], ["Ge", 0.2546, 0.7434, 0.0909], ["Ge", 0.4921, 0.0082, 0.0915], ["Ge", 0.7592, 0.2427, 0.0946], ["Ge", 0.503, 0.5007, 0.0907], ["Ge", 0.7491, 0.7522, 0.0896], ["Ge", 0.3633, 0.1196, 0.038], ["Ge", 0.3674, 0.616, 0.039], ["Ge", 0.8784, 0.1171, 0.0458], ["Ge", 0.8843, 0.6238, 0.0456], ["Si", 0.1411, 0.3846, 0.0413], ["Si", 0.1309, 0.8569, 0.0424], ["Si", 0.6452, 0.3757, 0.0522], ["Si", 0.6225, 0.8913, 0.0472], ["Si", 0.2337, 0.9707, 0.987], ["Si", 0.222, 0.5062, 0.9739], ["Si", 0.7187, 0.0358, 0.0018], ["Si", 0.7702, 0.485, 0.0037], ["Ge", 0.0385, 0.2158, 0.0035], ["Ge", 0.0033, 0.7359, 0.9902], ["Ge", 0.5272, 0.2545, 0.0036], ["Ge", 0.4777, 0.7952, 0.9977], ["O", 0.7803, 0.264, 0.8801], ["Y", 0.2563, 0.1043, 0.5862], ["O", 0.2784, 0.7337, 0.7092], ["O", 0.2638, 0.0814, 0.663], ["O", 0.3835, 0.0542, 0.8383], ["O", 0.5556, 0.9542, 0.888], ["O", 0.7526, 0.7924, 0.8766], ["Hf", 0.9844, 0.1315, 0.7339], ["Y", 0.1358, 0.6092, 0.7571], ["O", 0.216, 0.3762, 0.9514], ["Hf", 0.2383, 0.0919, 0.7914], ["O", 0.2421, 0.4636, 0.7923], ["Hf", 0.6615, 0.3936, 0.8671], ["O", 0.9704, 0.7327, 0.5592], ["Y", 0.1907, 0.724, 0.9067], ["O", 0.9426, 0.7534, 0.7797], ["Y", 0.0906, 0.086, 0.9077], ["O", 0.4918, 0.3203, 0.8532], ["Hf", 0.5512, 0.0457, 0.8157], ["Hf", 0.6076, 0.5668, 0.7708], ["Y", 0.4159, 0.7834, 0.757], ["O", 0.914, 0.0177, 0.8827], ["O", 0.0373, 0.4942, 0.5193], ["Hf", 0.2179, 0.6374, 0.6569], ["O", 0.0465, 0.2525, 0.6924], ["Hf", 0.0988, 0.3687, 0.8236], ["O", 0.7304, 0.2372, 0.5187], ["O", 0.8153, 0.1024, 0.598], ["O", 0.5601, 0.5439, 0.8877], ["O", 0.0411, 0.752, 0.863], ["O", 0.9164, 0.998, 0.7888], ["O", 0.5778, 0.0527, 0.4964], ["Hf", 0.649, 0.4856, 0.5733], ["O", 0.0866, 0.2092, 0.7855], ["O", 0.8947, 0.0561, 0.6847], ["O", 0.1263, 0.0062, 0.7428], ["Hf", 0.7775, 0.7568, 0.5745], ["O", 0.4493, 0.2577, 0.6817], ["Hf", 0.9188, 0.3659, 0.9095], ["O", 0.3551, 0.3886, 0.4866], ["O", 0.1196, 0.8397, 0.6539], ["O", 0.0561, 0.6349, 0.6912], ["O", 0.7147, 0.0615, 0.8409], ["O", 0.353, 0.7988, 0.8768], ["O", 0.1411, 0.9346, 0.5659], ["O", 0.3207, 0.2273, 0.7579], ["O", 0.254, 0.4866, 0.6842], ["O", 0.196, 0.7767, 0.7882], ["Y", 0.7617, 0.8482, 0.7624], ["Y", 0.9166, 0.2563, 0.6329], ["Hf", 0.9391, 0.5306, 0.5793], ["O", 0.5795, 0.3036, 0.5805], ["O", 0.299, 0.1132, 0.9209], ["O", 0.3043, 0.7312, 0.6049], ["Y", 0.3484, 0.2917, 0.9082], ["O", 0.5451, 0.5168, 0.5187], ["Hf", 0.7497, 0.9516, 0.8964], ["O", 0.4294, 0.0164, 0.5774], ["O", 0.0048, 0.4998, 0.7931], ["O", 0.192, 0.9113, 0.936], ["O", 0.3527, 0.9804, 0.7523], ["O", 0.4694, 0.6439, 0.8043], ["O", 0.5238, 0.7344, 0.945], ["O", 0.8851, 0.8822, 0.6165], ["O", 0.1225, 0.5916, 0.5989], ["Hf", 0.3784, 0.9612, 0.8994], ["O", 0.2078, 0.2274, 0.5201], ["O", 0.4165, 0.8988, 0.6734], ["Y", 0.6232, 0.114, 0.5624], ["O", 0.0561, 0.1394, 0.6005], ["O", 0.029, 0.3817, 0.5973], ["O", 0.5704, 0.8803, 0.797], ["O", 0.7307, 0.2722, 0.6858], ["Hf", 0.0567, 0.8634, 0.8102], ["O", 0.6605, 0.969, 0.712], ["Y", 0.4898, 0.0713, 0.7018], ["O", 0.8426, 0.2231, 0.7708], ["Y", 0.2508, 0.291, 0.68], ["O", 0.662, 0.5524, 0.9792], ["O", 0.3231, 0.5695, 0.939], ["O", 0.5728, 0.6886, 0.7235], ["Y", 0.191, 0.3999, 0.5625], ["O", 0.0449, 0.4627, 0.8791], ["O", 0.8069, 0.7866, 0.6968], ["Hf", 0.5858, 0.3002, 0.6463], ["O", 0.7163, 0.4859, 0.724], ["O", 0.706, 0.4198, 0.8068], ["O", 0.5794, 0.1641, 0.7674], ["O", 0.1461, 0.0063, 0.8412], ["O", 0.3813, 0.9148, 0.9733], ["O", 0.1293, 0.0821, 0.985], ["Y", 0.8942, 0.6214, 0.8376], ["O", 0.8021, 0.4156, 0.6027], ["Hf", 0.1493, 0.7572, 0.5656], ["Y", 0.4691, 0.8485, 0.6061], ["O", 0.738, 0.8191, 0.5151], ["O", 0.6317, 0.1412, 0.9823], ["O", 0.254, 0.2797, 0.845], ["O", 0.9976, 0.2314, 0.9474], ["O", 0.1199, 0.6127, 0.9682], ["O", 0.0019, 0.2415, 0.8631], ["O", 0.664, 0.8941, 0.6026], ["O", 0.9493, 0.0205, 0.5119], ["Hf", 0.9704, 0.0078, 0.5763], ["O", 0.2108, 0.7075, 0.5075], ["O", 0.3882, 0.8711, 0.4839], ["O", 0.5171, 0.4057, 0.7601], ["O", 0.7893, 0.5822, 0.5446], ["O", 0.8035, 0.4962, 0.8861], ["O", 0.2768, 0.2915, 0.6087], ["Hf", 0.5077, 0.5533, 0.9484], ["O", 0.6057, 0.1079, 0.6407], ["O", 0.7186, 0.6729, 0.8043], ["O", 0.8582, 0.4102, 0.9724], ["O", 0.7701, 0.958, 0.9615], ["O", 0.8866, 0.3609, 0.4635], ["O", 0.6301, 0.6665, 0.5981], ["Hf", 0.7462, 0.9926, 0.6534], ["Y", 0.6888, 0.6142, 0.6704], ["Hf", 0.8771, 0.139, 0.8314], ["O", 0.8633, 0.6421, 0.6291], ["Hf", 0.3813, 0.353, 0.7973], ["O", 0.5801, 0.4774, 0.6382], ["Y", 0.5622, 0.7395, 0.8603], ["Hf", 0.6922, 0.3115, 0.7487], ["O", 0.4978, 0.3558, 0.9558], ["Hf", 0.9552, 0.7633, 0.664], ["Hf", 0.24, 0.928, 0.6928]]}, "structure_after_r2scan": {"lattice_angstrom": [[11.229, 0.0, 0.0], [0.0, 11.229, 0.0], [0.0, 0.0, 30.128]], "sites_fractional": [["Ge", 0.9535, 0.9564, 0.4588], ["Ge", 0.267, 0.2564, 0.4657], ["Ge", 0.9918, 0.4757, 0.4679], ["Ge", 0.2743, 0.7711, 0.4633], ["Ge", 0.4878, 0.9776, 0.4615], ["Ge", 0.7704, 0.2526, 0.4674], ["Ge", 0.4824, 0.4658, 0.4706], ["Ge", 0.7888, 0.8056, 0.462], ["Ge", 0.3726, 0.1176, 0.4172], ["Ge", 0.3803, 0.6168, 0.421], ["Ge", 0.8727, 0.1185, 0.4145], ["Ge", 0.8729, 0.6258, 0.4255], ["Si", 0.1316, 0.3728, 0.4187], ["Si", 0.1245, 0.8759, 0.4188], ["Si", 0.6254, 0.3662, 0.4211], ["Si", 0.6292, 0.8744, 0.4151], ["Si", 0.2439, 0.9986, 0.3731], ["Si", 0.2505, 0.4995, 0.374], ["Si", 0.7451, 0.9999, 0.3704], ["Si", 0.7474, 0.4994, 0.3774], ["Ge", 0.0029, 0.2513, 0.3735], ["Ge", 1.0, 0.7462, 0.3746], ["Ge", 0.5009, 0.249, 0.3735], ["Ge", 0.502, 0.7461, 0.3736], ["Ge", 0.1264, 0.1236, 0.3261], ["Ge", 0.3736, 0.3764, 0.3261], ["Ge", 0.1264, 0.6236, 0.3261], ["Ge", 0.3736, 0.8764, 0.3261], ["Ge", 0.6264, 0.1236, 0.3261], ["Ge", 0.8736, 0.3764, 0.3261], ["Ge", 0.6264, 0.6236, 0.3261], ["Ge", 0.8736, 0.8764, 0.3261], ["Ge", 0.0014, 0.9986, 0.2785], ["Ge", 0.2486, 0.2514, 0.2785], ["Ge", 0.0014, 0.4986, 0.2785], ["Ge", 0.2486, 0.7514, 0.2785], ["Ge", 0.5014, 0.9986, 0.2785], ["Ge", 0.7486, 0.2514, 0.2785], ["Ge", 0.5014, 0.4986, 0.2785], ["Ge", 0.7486, 0.7514, 0.2785], ["Ge", 0.3736, 0.1236, 0.2319], ["Ge", 0.3736, 0.6236, 0.2319], ["Ge", 0.8736, 0.1236, 0.2319], ["Ge", 0.8736, 0.6236, 0.2319], ["Si", 0.1264, 0.3764, 0.2319], ["Si", 0.1264, 0.8764, 0.2319], ["Si", 0.6264, 0.3764, 0.2319], ["Si", 0.6264, 0.8764, 0.2319], ["Si", 0.2486, 0.9986, 0.1864], ["Si", 0.2486, 0.4986, 0.1864], ["Si", 0.7486, 0.9986, 0.1864], ["Si", 0.7486, 0.4986, 0.1864], ["Ge", 0.0014, 0.2514, 0.1864], ["Ge", 0.0014, 0.7514, 0.1864], ["Ge", 0.5014, 0.2514, 0.1864], ["Ge", 0.5014, 0.7514, 0.1864], ["Ge", 0.1264, 0.1236, 0.1398], ["Ge", 0.3736, 0.3764, 0.1398], ["Ge", 0.1264, 0.6236, 0.1398], ["Ge", 0.3736, 0.8764, 0.1398], ["Ge", 0.6264, 0.1236, 0.1398], ["Ge", 0.8736, 0.3764, 0.1398], ["Ge", 0.6264, 0.6236, 0.1398], ["Ge", 0.8736, 0.8764, 0.1398], ["Ge", 0.0044, 0.9923, 0.0905], ["Ge", 0.2503, 0.2562, 0.0901], ["Ge", 0.0043, 0.4964, 0.0923], ["Ge", 0.2468, 0.7447, 0.0897], ["Ge", 0.4909, 0.0099, 0.0912], ["Ge", 0.7562, 0.245, 0.0953], ["Ge", 0.499, 0.5043, 0.0917], ["Ge", 0.7428, 0.7595, 0.0911], ["Ge", 0.3632, 0.1279, 0.0382], ["Ge", 0.3685, 0.6217, 0.0393], ["Ge", 0.8739, 0.1209, 0.0458], ["Ge", 0.8667, 0.6241, 0.0472], ["Si", 0.1351, 0.3879, 0.0424], ["Si", 0.1471, 0.8885, 0.0411], ["Si", 0.6388, 0.3779, 0.0541], ["Si", 0.6192, 0.893, 0.0455], ["Si", 0.2477, 0.0048, 0.9803], ["Si", 0.2272, 0.5041, 0.98], ["Si", 0.7152, 0.0393, 0.0021], ["Si", 0.757, 0.4845, 0.0049], ["Ge", 0.0336, 0.2221, 0.0057], ["Ge", 0.0357, 0.7196, 0.0145], ["Ge", 0.5243, 0.2596, 0.0052], ["Ge", 0.473, 0.7991, 0.997], ["O", 0.7652, 0.2613, 0.8848], ["Y", 0.269, 0.0754, 0.5939], ["O", 0.2759, 0.7225, 0.7194], ["O", 0.2812, 0.0681, 0.6691], ["O", 0.384, 0.0784, 0.8464], ["O", 0.5451, 0.9428, 0.8893], ["O", 0.7478, 0.7926, 0.8801], ["Hf", 0.9882, 0.1428, 0.7369], ["Y", 0.1174, 0.6379, 0.7681], ["O", 0.2352, 0.3702, 0.9591], ["Hf", 0.2346, 0.1126, 0.7973], ["O", 0.2282, 0.4822, 0.7983], ["Hf", 0.6516, 0.3921, 0.8694], ["O", 0.9686, 0.7239, 0.555], ["Y", 0.1887, 0.725, 0.9102], ["O", 0.927, 0.7657, 0.7903], ["Y", 0.0674, 0.0842, 0.9108], ["O", 0.4798, 0.3306, 0.8557], ["Hf", 0.5328, 0.0425, 0.8105], ["Hf", 0.6104, 0.5593, 0.7734], ["Y", 0.4382, 0.7841, 0.7528], ["O", 0.904, 0.0136, 0.8798], ["O", 0.0417, 0.4788, 0.5235], ["Hf", 0.2214, 0.634, 0.6636], ["O", 0.0565, 0.2546, 0.6933], ["Hf", 0.0888, 0.3814, 0.8282], ["O", 0.7588, 0.2007, 0.5196], ["O", 0.8245, 0.0976, 0.6009], ["O", 0.552, 0.5461, 0.8883], ["O", 0.0343, 0.7608, 0.8713], ["O", 0.9242, 0.0172, 0.7911], ["O", 0.5575, 0.058, 0.5012], ["Hf", 0.6517, 0.4809, 0.5739], ["O", 0.0858, 0.2276, 0.7883], ["O", 0.8986, 0.0677, 0.687], ["O", 0.139, 0.0337, 0.7462], ["Hf", 0.781, 0.7537, 0.5749], ["O", 0.4592, 0.2527, 0.6828], ["Hf", 0.9078, 0.3677, 0.9124], ["O", 0.3577, 0.3759, 0.4877], ["O", 0.1204, 0.8503, 0.6667], ["O", 0.058, 0.6331, 0.7002], ["O", 0.6967, 0.0645, 0.8398], ["O", 0.3444, 0.7957, 0.8757], ["O", 0.1411, 0.9255, 0.5739], ["O", 0.3195, 0.2437, 0.7632], ["O", 0.2735, 0.477, 0.6746], ["O", 0.1689, 0.815, 0.7902], ["Y", 0.7509, 0.8292, 0.7609], ["Y", 0.9223, 0.256, 0.6361], ["Hf", 0.9407, 0.5284, 0.5814], ["O", 0.5936, 0.2933, 0.5791], ["O", 0.2966, 0.1005, 0.9362], ["O", 0.2998, 0.7232, 0.6098], ["Y", 0.3466, 0.2786, 0.91], ["O", 0.5442, 0.5078, 0.5203], ["Hf", 0.7331, 0.9542, 0.8953], ["O", 0.4394, 0.9918, 0.5859], ["O", 0.9914, 0.5149, 0.8024], ["O", 0.186, 0.9139, 0.9375], ["O", 0.375, 0.9918, 0.7626], ["O", 0.4659, 0.6395, 0.8017], ["O", 0.5153, 0.732, 0.9454], ["O", 0.9004, 0.8785, 0.6159], ["O", 0.0892, 0.6272, 0.6143], ["Hf", 0.3687, 0.957, 0.8976], ["O", 0.2092, 0.2017, 0.5152], ["O", 0.4195, 0.8789, 0.6827], ["Y", 0.6338, 0.0979, 0.5648], ["O", 0.0652, 0.151, 0.5961], ["O", 0.0401, 0.3941, 0.6069], ["O", 0.5719, 0.8731, 0.8], ["O", 0.7369, 0.2753, 0.6858], ["Hf", 0.0352, 0.8844, 0.8204], ["O", 0.6629, 0.9591, 0.7129], ["Y", 0.4937, 0.0642, 0.6998], ["O", 0.8392, 0.2303, 0.7717], ["Y", 0.2601, 0.2859, 0.6806], ["O", 0.6515, 0.5549, 0.9803], ["O", 0.312, 0.5737, 0.9406], ["O", 0.6019, 0.6958, 0.7272], ["Y", 0.1783, 0.348, 0.5626], ["O", 0.0401, 0.465, 0.8872], ["O", 0.8248, 0.7912, 0.6955], ["Hf", 0.5938, 0.2905, 0.6452], ["O", 0.7164, 0.4828, 0.7261], ["O", 0.697, 0.41, 0.8088], ["O", 0.5794, 0.1588, 0.7645], ["O", 0.1502, 0.0207, 0.8485], ["O", 0.3843, 0.9196, 0.9715], ["O", 0.1175, 0.0867, 0.9871], ["Y", 0.8821, 0.6338, 0.8475], ["O", 0.8086, 0.4091, 0.6017], ["Hf", 0.146, 0.7514, 0.568], ["Y", 0.4784, 0.8249, 0.6131], ["O", 0.7376, 0.8227, 0.5164], ["O", 0.6269, 0.1453, 0.9847], ["O", 0.2451, 0.2882, 0.8491], ["O", 0.9932, 0.2381, 0.9494], ["O", 0.1205, 0.6253, 0.9772], ["O", 0.9852, 0.2468, 0.8644], ["O", 0.6735, 0.8871, 0.606], ["O", 0.9629, 0.0106, 0.5125], ["Hf", 0.975, 0.0131, 0.5766], ["O", 0.2144, 0.7041, 0.5104], ["O", 0.383, 0.8721, 0.484], ["O", 0.5109, 0.4066, 0.7619], ["O", 0.7877, 0.5784, 0.5456], ["O", 0.7914, 0.4953, 0.89], ["O", 0.2889, 0.2652, 0.6086], ["Hf", 0.4983, 0.5527, 0.9482], ["O", 0.619, 0.101, 0.6427], ["O", 0.7104, 0.6638, 0.8111], ["O", 0.8509, 0.4115, 0.9759], ["O", 0.7666, 0.9702, 0.9596], ["O", 0.8765, 0.3699, 0.4656], ["O", 0.6272, 0.6639, 0.5993], ["Hf", 0.7606, 0.9826, 0.6565], ["Y", 0.6961, 0.606, 0.671], ["Hf", 0.8576, 0.148, 0.8323], ["O", 0.8562, 0.6385, 0.629], ["Hf", 0.3723, 0.3749, 0.8011], ["O", 0.5892, 0.4686, 0.6389], ["Y", 0.556, 0.7368, 0.8602], ["Hf", 0.6864, 0.3072, 0.7482], ["O", 0.4974, 0.3553, 0.9557], ["Hf", 0.9689, 0.7511, 0.6621], ["Hf", 0.2399, 0.9252, 0.7046]]}, "definitions": "The barrier for holes is the channel's valence edge less the insulator's, and that for electrons is the insulator's conduction edge less the channel's. By our own rule, the glass's valence edge passes over one filled level for every 20 anions, which in oxides usually puts it 0.2 to 0.7 eV under the highest, and with nitrogen can put it further. Its conduction edge passes over up to as many empty levels that are spread over fewer than ten atoms.", "run_times": ["r²SCAN and HSE06 on the channel's crystal in our DFT code (8 atoms): 227 s on 16 vCPUs (AMD EPYC).", "melt, quench and vibrations of the glass with PET-MAD, 6 runs (98 atoms): 840 to 2,574 s each on 4 vCPUs (AMD EPYC, Intel Xeon).", "r²SCAN relaxation of the glass in our DFT code, 6 runs (98 atoms): 110 to 1,325 s each on 16 vCPUs (AMD EPYC, Intel Xeon).", "levels of the glass in our DFT code, once with HSE06 and twice with dielectric-dependent PBE0, 6 runs (98 atoms): 412 to 1,794 s each on 16 vCPUs (AMD EPYC, Intel Xeon).", "melt and quench of the insulator on the channel with PET-MAD, 10 runs (216 atoms): 558 to 993 s each on 16 vCPUs (AMD EPYC, Intel Xeon).", "r²SCAN relaxation of the stack in our DFT code, 10 runs (216 atoms): 238 to 813 s each on 16 vCPUs (AMD EPYC, Intel Xeon)."]}